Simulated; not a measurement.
{"formula": "ScRh", "space_group": "Pm-3m", "property": "relaxed structure and ground state", "method": {"name": "B3LYP", "program": "dft", "in_general": "The crystal is relaxed with density functional theory in a plane-wave PAW code, using B3LYP, a hybrid functional that was fitted to molecules, with a fifth of exact exchange, with spin. DFT starts from a learned potential's guess (PET-MAD or PET-OMat) where that lies near the starting structure, and from the starting structure too where the guess goes far. A few collinear magnetic orders are tried wherever a moment survives, and the relaxation keeps the starting symmetry unless such an order lowers it. All this is at 0 K, for perfectly ordered crystals, without zero-point energy, spin–orbit coupling, a Hubbard U or long-range dispersion forces. Here r²SCAN relaxes each crystal first and searches its magnetic orders. B3LYP then relaxes it again on a coarser k-mesh, and its energy is corrected to the usual mesh by the change that r²SCAN shows between the two. In HSE06, where we tested it, that leaves an error of about 2 meV per atom in an insulator, and up to 20 in a metal. Where both functionals give a crystal no moments and a gap of over 0.15 eV, and r²SCAN shows that the coarser mesh displaces its structure, that is corrected in the same way."}, "notes": ["B3LYP began from r²SCAN's result, and ran on a coarser k-mesh. Its energy is corrected to the usual mesh by the change that r²SCAN shows between the two, which in a metal leaves it uncertain by 5 to 20 meV per atom."], "values": {"volume_Å3_per_atom": 16.99, "density_g_per_cm3": 7.23, "formation_energy_eV_per_atom": -1.33, "band_gap_eV": 0.0, "magnetic_order": "none"}, "structure": {"cell": {"a": 3.239}, "sites": [["Sc", "1a", 0, 0, 0], ["Rh", "1b", 0.5, 0.5, 0.5]], "relaxed_in": "B3LYP", "starting_structure": "a measured one from the Crystallography Open Database", "before_relaxation": {"space_group": "Pm-3m", "cell": {"a": 3.204}, "sites": [["Sc", "1a", 0, 0, 0], ["Rh", "1b", 0.5, 0.5, 0.5]]}}, "measured": ["Measured at an unlisted temperature: a = 3.204 Å (Dwight et al., Acta Crystallographica 18, 835, 1965; COD 2310892). The relaxed volume is 3.3% larger."], "notes_on_the_results": {"notes": ["Relaxed ScRh: space group Pm-3m, 2 atoms in the primitive cell, 16.99 Å³ per atom, 7.23 g/cm³", "Neighbours: Sc has 8 Rh at 2.80 Å and 6 Sc at 3.24 Å. Rh has 8 Sc at 2.80 Å and 6 Rh at 3.24 Å.", "Formation energy: −1.330 eV per atom, from hcp Sc (space group P6_3/mmc, ferromagnetic in the lowest state that our search found in B3LYP, unlike the real metal) and fcc Rh (space group Fm-3m).", "Magnetism: no moments. No lower state with moments came from a search in r²SCAN, or from a start with high spins in B3LYP.", "r²SCAN had relaxed the crystal to 16.54 Å³ per atom.", "Band gap (B3LYP): none, so it is a metal."]}, "run_times": {"this_calculation": ["r²SCAN single point, 6 runs (2 atoms): from 4 s (1,458 k-points, spin-polarised, light settings) to 6 s (6,912 k-points) on 4 vCPUs (Intel Xeon), summing to 29 s.", "r²SCAN relaxation, 2 runs (2 atoms): 6 s (2,916 k-points, 5 steps) and 8 s (6,912 k-points, 4 steps) on 4 vCPUs (Intel Xeon).", "B3LYP single point, 3 runs (2 atoms, 1,372 k-points): from 31 s to 57 s (spin-polarised) on 16 vCPUs (AMD EPYC), summing to 2.3 min.", "B3LYP relaxation (2 atoms, 1,372 k-points, 5 steps): 82 s on 16 vCPUs (AMD EPYC).", "Together these used 62 vCPU-minutes."]}}